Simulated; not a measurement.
{"formula": "Zn2Ga3Al6", "space_group": "R-3m", "property": "optical response and colour of a metal", "method": {"name": "r²SCAN", "program": "dft", "known_error": "In our tests on 21 metals, its reflectance near 633 nm missed the measured one by 4 percentage points in the median, but by 19 to 28 in copper, TiN and AuAl₂, and in an earlier test by 38 in VN."}, "notes": ["The spectrum is that of independent particles, without local fields or spin–orbit coupling. The free electrons' damping isn't calculated, but taken as 0.1 eV. The transitions between bands are smeared by 0.1 eV, and their lifetimes, which would smooth peaks and dips, are left out.", "A reflectance is a flat surface's at normal incidence, and the colour is that of its mirror reflection in daylight. They and ε are means over polarisations. The film is free-standing and has that mean ε, and the sunlight is AM1.5G. The sphere is far smaller than the wavelength, and a value for a range is a mean over photon energy.", "The lowest plasmon is taken as the first energy at which ε₁ rises through zero with an ε₂ under 2, or under 5 if that zero is sharp. The strongest peak of energy loss can lie far higher. Over 8 eV ε₁ often grazes zero, so the plasmon can be many eV wide, and another zero could have counted. Its energy hasn't been tested against measurement."], "values": {"unscreened_plasma_energy_of_free_electrons_eV": 10.69, "polarisation_of_plasmon_and_onset": "none, as they are those of the mean ε", "lowest_plasmon_eV": 14.76, "interband_onset_eV": null, "reflectance_percent": {"450 nm": 91, "550 nm": 90, "633 nm": 91, "650 nm": 91}, "permittivity_at_633_nm": {"ε1": -55, "ε2": 22}, "interband_ε2": {"0.5 eV": 200, "0.75 eV": 110, "1 eV": 61, "1.25 eV": 56, "1.5 eV": 45, "2 eV": 19, "3 eV": 6.3, "5 eV": 1.2}, "plasmonic_quality_−ε1/ε2_at_633_nm": 2.5, "colour_CIELAB": {"L*": 96, "a*": 1, "b*": 0, "C*": 1}, "sunlight_absorbed_by_an_opaque_piece_percent": 9, "daylight_through_a_10_nm_film_percent": 8, "width_of_hyperbolic_range_eV": 0.0, "absorption_of_a_small_sphere_in_water_um2_per_um3": {"400 to 700 nm": 2.5, "700 to 1350 nm": 0.69}, "mean_interband_ε2_from_800_to_2500_nm": 84}, "structure": {"cell": {"a": 2.854, "c": 74.885}, "sites": [["Zn", "6c", 0, 0, 0.4555], ["Ga", "3a", 0, 0, 0], ["Ga", "6c", 0, 0, 0.2712], ["Al", "6c", 0, 0, 0.0928], ["Al", "6c", 0, 0, 0.1818], ["Al", "6c", 0, 0, 0.3644]], "relaxed_in": "r²SCAN", "starting_structure": "a calculated one from the Alexandria database"}, "ground_state": {"method": "r²SCAN", "program": "dft", "energy_above_hull_meV_per_atom": 66, "magnetic_order": "none"}, "notes_on_the_results": {"notes": ["The free electrons' plasma energy is 10.69 eV (10.7 across c and 10.8 along c). With the transitions between bands, the lowest plasmon lies at 14.76 eV, where the mean ε₁ rises through zero and ε₂, with the free electrons' part, is 0.16.", "The mean ε₂ of the transitions between bands is already over 1 at 0.3 eV, the lowest energy that is looked at, so no onset is given. A clear window, in which it stays under 1 just above the plasmon, is looked for only where the plasmon lies under 5 eV.", "The absorption of a small sphere of it in water has no strong, clear peak between 0.5 and 5 eV, but rises to 21 μm² per μm³ by 5 eV. The sphere's plasmon needs ε₁ near −3.5 and a small ε₂."]}, "run_times": {"this_property": ["r²SCAN single point with independent-particle optics (11 atoms, 484 k-points, 101 bands, k·p interpolation between the k-points): 3.1 min on 4 vCPUs (AMD EPYC)."]}}